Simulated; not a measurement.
{"formula": "Dy2O3", "space_group": "Ia-3", "property": "a dopant's or impurity's charge states, levels and formation energy", "of": {"defect": "interstitial Al"}, "series": ["Guests between the atoms in Dy2O3 (Ia-3)", "Al between the atoms in different crystals"], "results": {"r²SCAN": {"method": {"name": "r²SCAN supercell at one k-point, searched from several starting structures in PBEsol, corrected for its size, and set against HSE06's band edges, with the energies of the states that are stable or nearly so from a larger supercell of 160 atoms", "program": "VASP 6.6.1 for the supercells and the alignment of the band edges, and our DFT code for the host's permittivities, gap in HSE06 and competing phases, with our own scripts for the search, the relaxations and the size correction", "known_error": "As it's run here, against 10 measured levels of interstitials (all in Si or Ge), this method was 0.08 eV off on average, or 7% of the gap (18% at worst), where guessing mid-gap is 27% off. Any that it didn't find in the gap (2) count as at its edge. That passed our mark. The tests of the method as it's run here weren't blind: the calculation, and our rules for which values count, were refined after results on those cases had been seen, though nothing was fitted to them. Formation energies were checked only for 8 interstitial 3d metals in Si, and were 0.43 eV (16%) from measured ones on average, and mostly too low.", "formation_energies": "They are VASP's, all lowered by 0.12 eV, which is our DFT code's difference from it on single points at a charge of +3, each with its own elements. That is because VASP's PAW files here are lighter. For these runs in our DFT code, VASP's structures were stretched evenly by 0.67% in length, to its own lattice for this crystal."}, "values": {"host_band_gap_in_HSE06_eV": 5.45, "stable_charges": [3, 2], "further_charges_may_be_stable": true, "transition_levels": [{"charges": "+3/+2", "above_valence_band_eV": null, "below_conduction_band_eV": null}], "formation_energy_with_fermi_level_at_valence_band_top_eV": {"+3": -8.88, "+2": null}, "formation_energy_with_fermi_level_in_mid_gap_eV": -0.7, "growth_for_these_energies": {"favours_the_defect": "most", "chemical_potentials_from_elements_at_0_K_eV": {"Al": -0.28}, "in_equilibrium_with": ["solid DyAl₂ from the Materials Project", "solid DyAlO₃ from the Materials Project"]}, "unpaired_electrons": {"+3": 0, "+2": 1}}, "bader_charges": {"method": "Bader's partition of r²SCAN's density in our DFT code, on VASP's structures and spins, in units of e. They are usually much smaller than formal charges. For these runs in our DFT code, VASP's structures were stretched evenly by 0.67% in length, to its own lattice for this crystal.", "by_the_cell's_charge": {"+3": {"guest": 2.54, "nearest_neighbours": [{"element": "O", "count": 4, "mean_charge": -1.57, "in_the_perfect_crystal": -1.44}]}, "0": {"guest": 1.33, "nearest_neighbours": [{"element": "O", "count": 3, "mean_charge": -1.57, "in_the_perfect_crystal": -1.44}]}, "−1": {"guest": 0.32, "nearest_neighbours": [{"element": "O", "count": 2, "mean_charge": -1.58, "in_the_perfect_crystal": -1.44}]}}}, "second_code": {"method": "Our DFT code repeated the stable states in r²SCAN as single points on VASP's structures and spins, with its own PAW files and its own energies of the elements. It then searched each for a lower electronic state, with the spin free and the atoms held. The structures, the band edges, any change in a larger supercell and any hydrogen-like estimate are taken from the first calculation, so those aren't checked. For these runs in our DFT code, VASP's structures were stretched evenly by 0.67% in length, to its own lattice for this crystal. For a localised carrier only the closed shell at its structure was repeated, since its energy is taken from that.", "formation_energy_from_the_elements_in_mid_gap": {"VASP_eV": -0.86, "dft_eV": -0.98, "difference_as_percent": -13.6}, "search_by_charge": {"+3": "It found no state more than 0.05 eV lower.", "0": "It found no state more than 0.05 eV lower.", "−1": "It found no state more than 0.05 eV lower."}}}, "HSE06": {"method": {"name": "HSE06 supercell at one k-point, with the atoms relaxed from where r²SCAN left them after a search in PBEsol, and corrected for its size, with r²SCAN's changes of energy in a larger supercell of 160 atoms", "program": "Our DFT code, after the semilocal runs in VASP 6.6.1, with our own scripts for the search, the relaxations and the size correction", "known_error": "As it's run here, against 9 measured levels of interstitials (all in Si or Ge), this method was 0.13 eV off on average, or 12% of the gap (28% at worst), where guessing mid-gap is 26% off. Any that it didn't find in the gap (2) count as at its edge. That missed our pass mark, since it lacked over a fifth of the levels. It gave no value for 1 more. The tests of the method as it's run here weren't blind: the calculation, and our rules for which values count, were refined after results on those cases had been seen, though nothing was fitted to them."}, "values": {"host_band_gap_eV": 5.46, "stable_charges": [3, 2, 1, 0, -1], "transition_levels": [{"charges": "+3/+2", "above_valence_band_eV": 4.18, "below_conduction_band_eV": 1.28}, {"charges": "+2/+1", "above_valence_band_eV": 4.49, "below_conduction_band_eV": 0.97}, {"charges": "+1/0", "above_valence_band_eV": 4.79, "below_conduction_band_eV": 0.67}, {"charges": "0/-1", "above_valence_band_eV": 5.18, "below_conduction_band_eV": 0.29}], "capture_of_a_carrier": {"charge_before": 2, "captures": "hole", "zero_phonon_line_eV": 4.18, "relaxation_energy_eV": 1.05, "mean_phonon_energy_meV": 48, "huang_rhys_factor": 21.8, "classical_barrier_to_nonradiative_capture_eV": 2.34, "emission_peak_if_radiative_eV": 3.13, "emission_width_at_300_K_eV": 0.62}}}, "DD-RSH-CAM": {"method": {"name": "DD-RSH-CAM supercell at one k-point, with the atoms relaxed from where r²SCAN left them after a search in PBEsol, and corrected for its size, with r²SCAN's changes of energy in a larger supercell of 160 atoms", "program": "Our DFT code, after the semilocal runs in VASP 6.6.1, with our own scripts for the search, the relaxations and the size correction", "known_error": "As it's run here, against 9 measured levels of interstitials (all in Si or Ge), this method was 0.23 eV off on average, or 20% of the gap (54% at worst), and mostly too high, where guessing mid-gap is 26% off. Any that it didn't find in the gap (2) count as at its edge. That missed our pass mark, since it lacked over a fifth of the levels. It gave no value for 1 more. The tests of the method as it's run here weren't blind: the calculation, and our rules for which values count, were refined after results on those cases had been seen, though nothing was fitted to them."}, "values": {"host_band_gap_eV": 6.73, "stable_charges": [3, 2, 1, 0, -1], "transition_levels": [{"charges": "+3/+2", "above_valence_band_eV": 5.08, "below_conduction_band_eV": 1.65}, {"charges": "+2/+1", "above_valence_band_eV": 5.72, "below_conduction_band_eV": 1.01}, {"charges": "+1/0", "above_valence_band_eV": 5.74, "below_conduction_band_eV": 0.99}, {"charges": "0/-1", "above_valence_band_eV": 6.17, "below_conduction_band_eV": 0.56}], "capture_of_a_carrier": {"charge_before": 2, "captures": "hole", "zero_phonon_line_eV": 5.08, "relaxation_energy_eV": 1.06, "mean_phonon_energy_meV": 51, "huang_rhys_factor": 21.0, "classical_barrier_to_nonradiative_capture_eV": 3.78, "emission_peak_if_radiative_eV": 4.01, "emission_width_at_300_K_eV": 0.63}}}}, "agreement": "The functionals r²SCAN, HSE06 and DD-RSH-CAM agree that this defect can turn positive (a donor level), but not on whether it can also turn negative (an acceptor level): in r²SCAN it is stable at a charge of +3 and +2; in HSE06 and DD-RSH-CAM at +3, +2, +1, 0 and −1. A level counts here however deep it is, and needn't dope the crystal. In r²SCAN a state at a disputed charge isn't counted, so that difference may not be real. Further charges may be stable in r²SCAN. Of the levels that can be compared, (+2/+1) differs most: HSE06 and DD-RSH-CAM put it 82% and 85% of the way up their gaps, and differ by 3% of the gap. Levels that aren't settled in r²SCAN are left out of this comparison, and may differ more. These results aren't independent: the hybrids start from r²SCAN's structures and spins, or from each other's, and try no other charge, and r²SCAN takes HSE06's band edges.", "formation_energy_from_the_elements_in_mid_gap": {"about": "The guest comes from its element at 0 K, and any atom that it replaces returns to its own, so no compound limits their chemical potentials. The Fermi level is in the middle of HSE06's gap, and each method has its own lowest charge there. The elements have r²SCAN's structures and magnetic orders in each method, but for weak moments and moves worth under 0.05 eV, and any change that r²SCAN found in a larger supercell is added in each. Unless it's noted otherwise, the r²SCAN and rev-vdW-DF2 values are VASP's, shifted by our DFT code's difference from it on single points in r²SCAN. The HSE06 value comes from the same code and supercells as its levels, with no dispersion forces. The rev-vdW-DF2 value comes from single points in VASP on r²SCAN's structures and spins, at each charge within 0.5 eV of the lowest in r²SCAN. HSE06's and rev-vdW-DF2's formation energies haven't been checked against measurements.", "r²SCAN": {"program": "VASP, shifted towards our DFT code", "charge": 3, "energy_eV": -0.98}, "HSE06": {"no_value": "It isn't settled in this method."}, "rev-vdW-DF2": {"program": "VASP, shifted towards our DFT code", "charge": 3, "energy_eV": -0.53}, "agreement": {"on_the_sign": "they agree", "spread_eV": 0.45, "spread_as_percent_of_the_mean_size": 60}}, "explaining_quantities": {"about": "These are for the first supercell, and the charges that came out stable, except those whose energy is only an estimate. Each functional relaxes from the last one's structure, and stops once it's predicted to gain under 8 meV more (16 in r²SCAN, after its first step), so distances may be a few hundredths of an Å off its own minimum, or still the last one's. One k-point can split bonds that should be equal, by as much as 6% for a soft centre in a narrow gap, and so a splitting of that size doesn't show a real distortion. A guest's move off its site may be false too. Orbitals are Kohn–Sham ones at the supercell's one k-point, which misses the band edges, and count from that functional's own valence-band top with no correction for the cell's charge, so they aren't transition levels. The nearest atoms needn't all be bonded.", "host_band_edges_on_r²SCAN's_structure_with_the_mean_potentials_aligned": {"r²SCAN": {"valence_band_top_eV": 0.0, "conduction_band_bottom_eV": 4.52}, "HSE06": {"valence_band_top_eV": -0.75, "conduction_band_bottom_eV": 4.7}}, "host_static_permittivity_in_r²SCAN_principal_values": [12.7, 12.7, 12.7], "r²SCAN": {"moments_and_shares": "within VASP's atomic spheres", "by_charge": {"+3": {"nearest_atoms_Å": {"O": [1.75, 1.75, 1.79, 1.78]}, "largest_move_of_a_host_atom_Å": 0.64, "the_cell's_moment_μB": 0, "highest_filled_orbital": {"eV": -0.11, "percent_on_the_guest": 0}, "lowest_empty_orbital": {"eV": 4.51, "percent_on_the_guest": 1}}, "+2": {"is_settled": false, "nearest_atoms_Å": {"O": [1.74, 1.75, 1.76, 1.78]}, "largest_move_of_a_host_atom_Å": 0.74, "percent_of_the_trapped_carrier_on_the_guest": 0}, "0": {"is_settled": false, "nearest_atoms_Å": {"O": [1.87, 1.87, 1.87], "Dy": [2.6]}, "largest_move_of_a_host_atom_Å": 0.91, "the_cell's_moment_μB": 1, "moment_on_the_guest_μB": 0.0, "highest_filled_orbital": {"eV": 3.56, "percent_on_the_guest": 0}, "lowest_empty_orbital": {"eV": 4.79, "percent_on_the_guest": 1}}, "-1": {"is_settled": false, "nearest_atoms_Å": {"O": [1.82, 1.82], "Dy": [2.59, 2.72]}, "largest_move_of_a_host_atom_Å": 0.6, "the_cell's_moment_μB": 0, "highest_filled_orbital": {"eV": 3.61, "percent_on_the_guest": 12}, "lowest_empty_orbital": {"eV": 4.97, "percent_on_the_guest": 1}}}}, "HSE06": {"moments_and_shares": "Hirshfeld's and Voronoi's, in our DFT code", "by_charge": {"+3": {"nearest_atoms_Å": {"O": [1.74, 1.74, 1.78, 1.78]}, "largest_move_of_a_host_atom_Å": 0.64, "the_cell's_moment_μB": 0, "highest_filled_orbital": {"eV": -0.12, "percent_on_the_guest": 0}, "lowest_empty_orbital": {"eV": 5.49, "percent_on_the_guest": 1}}, "+2": {"nearest_atoms_Å": {"O": [1.73, 1.74, 1.75, 1.78]}, "largest_move_of_a_host_atom_Å": 0.76, "the_cell's_moment_μB": 1, "moment_on_the_guest_μB": 0.01, "highest_filled_orbital": {"eV": 3.97, "percent_on_the_guest": 0}, "lowest_empty_orbital": {"eV": 5.52, "percent_on_the_guest": 1}}, "+1": {"nearest_atoms_Å": {"O": [1.83, 1.83, 1.83], "Dy": [2.63]}, "largest_move_of_a_host_atom_Å": 0.96, "the_cell's_moment_μB": 0, "highest_filled_orbital": {"eV": 3.12, "percent_on_the_guest": 39}, "lowest_empty_orbital": {"eV": 5.74, "percent_on_the_guest": 2}}, "0": {"nearest_atoms_Å": {"O": [1.85, 1.85, 1.85], "Dy": [2.59]}, "largest_move_of_a_host_atom_Å": 0.9, "the_cell's_moment_μB": 1, "moment_on_the_guest_μB": 0.02, "highest_filled_orbital": {"eV": 4.1, "percent_on_the_guest": 2}, "lowest_empty_orbital": {"eV": 5.77, "percent_on_the_guest": 2}}, "-1": {"nearest_atoms_Å": {"O": [1.81, 1.81], "Dy": [2.6, 2.71]}, "largest_move_of_a_host_atom_Å": 0.61, "the_cell's_moment_μB": 0, "highest_filled_orbital": {"eV": 4.11, "percent_on_the_guest": 31}, "lowest_empty_orbital": {"eV": 5.94, "percent_on_the_guest": 2}}}}, "DD-RSH-CAM": {"moments_and_shares": "Hirshfeld's and Voronoi's, in our DFT code", "by_charge": {"+3": {"nearest_atoms_Å": {"O": [1.73, 1.73, 1.76, 1.76]}, "largest_move_of_a_host_atom_Å": 0.67, "the_cell's_moment_μB": 0, "highest_filled_orbital": {"eV": -0.11, "percent_on_the_guest": 0}, "lowest_empty_orbital": {"eV": 6.79, "percent_on_the_guest": 1}}, "+2": {"nearest_atoms_Å": {"O": [1.71, 1.73, 1.73, 1.76]}, "largest_move_of_a_host_atom_Å": 0.77, "the_cell's_moment_μB": 1, "moment_on_the_guest_μB": 0.01, "highest_filled_orbital": {"eV": 4.48, "percent_on_the_guest": 0}, "lowest_empty_orbital": {"eV": 6.83, "percent_on_the_guest": 1}}, "+1": {"nearest_atoms_Å": {"O": [1.81, 1.81, 1.81], "Dy": [2.62]}, "largest_move_of_a_host_atom_Å": 0.97, "the_cell's_moment_μB": 0, "highest_filled_orbital": {"eV": 3.62, "percent_on_the_guest": 40}, "lowest_empty_orbital": {"eV": 7.08, "percent_on_the_guest": 1}}, "0": {"nearest_atoms_Å": {"O": [1.83, 1.83, 1.83], "Dy": [2.57]}, "largest_move_of_a_host_atom_Å": 0.9, "the_cell's_moment_μB": 1, "moment_on_the_guest_μB": 0.01, "highest_filled_orbital": {"eV": 4.59, "percent_on_the_guest": 2}, "lowest_empty_orbital": {"eV": 7.09, "percent_on_the_guest": 1}}, "-1": {"nearest_atoms_Å": {"O": [1.78, 1.79], "Dy": [2.59, 2.72]}, "largest_move_of_a_host_atom_Å": 0.61, "the_cell's_moment_μB": 0, "highest_filled_orbital": {"eV": 4.67, "percent_on_the_guest": 32}, "lowest_empty_orbital": {"eV": 7.25, "percent_on_the_guest": 2}}}}}, "structure": {"host": {"relaxed_in": "r²SCAN", "relaxed_by": "VASP 6.6.1", "cell": {"a": 10.599}, "sites": [["Dy", "8a", 0, 0, 0], ["Dy", "24d", 0.2823, 0, 0.25], ["O", "48e", 0.0986, 0.1412, 0.6295]], "starting_structure": "a calculated one from the Materials Project"}, "defect_in_r²SCAN": {"supercell_vectors_Å": [[0.0, 0.0, -10.599], [0.0, 10.599, 0.0], [10.599, 0.0, 0.0]], "the_16_nearest_atoms_from_the_guest_by_charge_Å": {"+3": [["O", 1.02, -0.96, -1.05], ["O", 1.02, 0.96, 1.05], ["O", -0.93, -1.12, 1.03], ["O", -0.93, 1.13, -1.03], ["Dy", -2.8, 0.0, 0.0], ["O", -1.84, -1.41, -1.58], ["O", -1.85, 1.41, 1.57], ["Dy", 2.9, 0.0, 0.0], ["Dy", -0.36, 2.86, 0.38], ["Dy", -0.37, -2.86, -0.39], ["Dy", -0.41, -0.11, -2.89], ["Dy", -0.4, 0.12, 2.89], ["O", 0.67, -3.83, 1.29], ["O", 1.13, -1.32, 3.7], ["O", 1.13, 1.32, -3.71], ["O", 0.67, 3.83, -1.28]], "+2, not settled": [["O", 1.01, -0.95, -1.05], ["O", 1.0, 0.98, 1.06], ["O", -0.92, -1.08, 1.03], ["O", -0.97, 1.1, -1.01], ["Dy", -2.82, -0.05, 0.04], ["O", -1.88, -1.45, -1.56], ["O", -1.9, 1.39, 1.61], ["Dy", 2.88, -0.01, 0.03], ["Dy", -0.45, -0.15, -2.85], ["Dy", -0.41, 2.84, 0.41], ["Dy", -0.45, 0.09, 2.9], ["Dy", -0.53, -2.92, -0.27], ["O", 1.09, 1.29, -3.68], ["O", 0.63, 3.8, -1.26], ["O", 3.52, 1.36, -1.6], ["O", 3.48, -1.4, 1.66]], "0, not settled": [["O", -1.83, 0.32, 0.21], ["O", 0.21, -1.83, 0.32], ["O", 0.32, 0.21, -1.83], ["Dy", -1.5, -1.5, -1.5], ["Dy", 1.69, 2.07, -0.82], ["Dy", -0.81, 1.69, 2.07], ["Dy", 2.07, -0.82, 1.69], ["O", 0.03, 3.03, 0.46], ["O", 0.46, 0.03, 3.03], ["O", 3.03, 0.46, 0.03], ["O", -2.45, 0.13, -2.62], ["O", 0.13, -2.62, -2.45], ["O", -2.62, -2.45, 0.13], ["Dy", -3.25, -0.98, 1.68], ["Dy", 1.68, -3.25, -0.98], ["Dy", -0.98, 1.68, -3.25]], "-1, not settled": [["O", 0.84, -0.41, -1.56], ["O", 0.82, 1.5, 0.62], ["Dy", 2.58, 0.18, -0.14], ["Dy", -0.94, 0.06, 2.56], ["Dy", -0.96, -2.53, -0.38], ["O", -2.14, -1.56, 1.22], ["Dy", -0.9, 0.25, -2.82], ["Dy", -0.9, 2.88, 0.13], ["Dy", -3.07, 0.18, -0.14], ["O", -1.98, 1.9, -1.55], ["O", -2.36, 1.58, 1.5], ["O", -2.37, -1.21, -1.83], ["O", 3.15, -1.2, 1.54], ["O", 0.61, -1.19, 3.65], ["O", 0.12, -3.73, 1.12], ["Dy", 1.81, -2.05, -2.8]]}}}, "notes": {"on all the methods": ["Charges from +3 to −1 were calculated, in a supercell of 80 atoms whose images lie 10.6 Å apart. There, at one mean-value k-point, away from Γ, VASP relaxed 83 defect structures with PBEsol, and then, with r²SCAN, the best at each charge that the defect held. A relaxation stops, often at its first step in the second functional, once it is predicted to gain under 4 meV more in the first or 8 meV in the second (16 after its first step), and that gain is counted. One that runs out of steps may have up to 50 meV left. The size correction (after Kumagai and Oba) uses a static permittivity of 12.7. Of the structures in PBEsol, 60 began from random places, at charges of +3, +2, +1, 0 and −1. Where PBEsol left other forms near the best there, the lowest few were relaxed in r²SCAN too. Last, eight in PBEsol began from the best structure of a nearby charge. That stage found no clearly lower state that is counted. Since the first supercell's size can decide between close structures, one more of them, at a charge of 0, was relaxed in r²SCAN in a larger one too. No clearly lower state came of that.", "Only its likeliest places and some random ones were calculated, so a lower one may have been missed.", "A guest that takes a host atom's site, and leaves that atom between the others, can count as this defect too, but the search often misses such forms. The values aren't compared with those of the two as separate defects, which may cost less.", "Only the nearest neighbours are listed, so longer bonds may be left out.", "Every value leaves out spin–orbit coupling, which in r²SCAN narrows the host's gap by 0.02 eV (0%).", "The host was relaxed with its symmetry kept. On a coarser k-mesh that both codes took, VASP's gap with the supercell's PAW files differs from our DFT code's in HSE06 by +0.041 eV (+0.7%), and in DD-RSH-CAM by +0.044 eV (+0.7%). The conduction-band bottom is set by our DFT code's gap, so depths below it from VASP's cells would change by as much against VASP's own.", "DD-RSH-CAM's share of exact exchange comes from the electronic permittivity in r²SCAN, and wasn't made self-consistent. Fitted to the screening in the random-phase approximation on r²SCAN's bands, its inverse range is 1.41 Å⁻¹.", "The search can still miss a lower structure. In 91 settled defects of a random sample, twelve further random starting structures at each charge that they held lowered the least energy at some Fermi level by over 0.1 eV in 11, in r²SCAN's first supercell. The median of those falls was 0.4 eV (17% of the gap), and the largest 1.9 eV. Counting unstable charges too, 27 of 424 states fell by over 0.1 eV. This record's values include no such further random structures.", "Our DFT code ran the hybrids, and any G₀W₀, on VASP's lattice, where its own r²SCAN has this crystal under a pressure of 3.3 GPa. ", "To scale any error here, 0.1 eV is 1.8% of this crystal's gap in HSE06. The tests and other runs of ours that the methods' notes cite mostly used earlier builds of the programs."], "on r²SCAN": ["Aligned by the mean electrostatic potential, HSE06's valence-band top lies 0.75 eV below r²SCAN's, and its conduction-band bottom 0.18 eV above r²SCAN's, whose gap is 4.52 eV with the supercell's settings. The 4f electrons of Dy are held in the core, so any band edge, level or trapping that they would bring is left out. Unless it is said below, a deep level stays put while those edges move, so its depth changes by that edge's shift.", "With r²SCAN, VASP also relaxed the states that are stable or nearly so in a larger supercell, of 160 atoms whose images lie 15.0 Å apart, and corrected them likewise. That changed their energies by +0.01 eV at +3, −0.01 eV at +2, −0.05 eV at +2 with the electron trapped, +0.09 eV at +1, +0.01 eV at 0 and −0.05 eV at −1. The results include those changes, while the structures and the relaxation that follows a capture are the first cell's. Any other charge takes the change of the nearest one that was repeated without a trapped carrier. Counting from the valence-band top, the first cell alone gave (+3/+2) at 3.99 eV; (+2/+1) unsettled at 4.75 eV; (+1/0) at 4.85 eV; (0/−1) at 5.22 eV. Not all of that is settled.", "The charges' crossing (+3/0) lies 4.53 eV above the valence-band top.", "At a charge of +3, it has 4 O at 1.75 to 1.79 Å. At a charge of 0, with one unpaired electron and 48% of the atoms' spin on one Dy, it has 3 O at 1.87 Å, and one Dy atom has moved 0.9 Å away from it. At a charge of −1, it has 2 O at 1.82 Å. At a charge of +2 the defect has the localised electron. It is shared by two Dy, which close from 4.14 to 3.92 Å and hold 29% and 22% of its orbital.", "From its element at 0 K, whatever else that would form, it costs 0.28 eV less.", "The following capture's numbers are only for information, and aren't settled, since the energy of one of its two charges isn't. At a charge of +2 the defect can capture a hole from the valence-band top, which frees 3.93 eV. The atoms then move, by 3.5 amu^½ Å in mass-weighted distance, and give 1.12 eV to phonons, so the emission peaks at 2.81 eV. Of that relaxation, 0.34 eV is the correction for the cell's size, mostly for the ions' polarisation beyond it. The motion and its forces are only those within the cell. By the forces that set off that motion, the phonons' mean energy is 47 meV, and so the Huang–Rhys factor is 24. That makes the band 0.54 eV wide at half its height in the cold, and 0.64 eV at 300 K. The two states' parabolas cross 1.8 eV up, which is the classical barrier to capture without light. Any error in HSE06's gap passes into these energies.", "At a charge of +2 the electron is loosely trapped. In our tests such ones came out up to 1.1 eV deeper than in HSE06, so that charge's energy and levels aren't settled. Whether a charge more negative than +2 is stable isn't known, since that turns on an energy that this method can't give.", "These numbers aren't settled, and are only for information. With the Fermi level at the valence-band top, the formation energy came out at −4.95 eV at a charge of +2, −0.06 eV at +1, 4.72 eV at 0 and 9.88 eV at −1. A localised carrier's energy is from an orbital of the distorted cell without it, and moves with its band edge from r²SCAN to HSE06. Counted from the valence-band top, the runs put the level (+3/+2) at 3.93 eV, the level (+2/0) at 4.83 eV and the level (0/−1) at 5.15 eV.", "O₂ is taken as no richer than at 1000 K and 1 bar, and all else is at 0 K. With the Fermi level less than 2.96 eV above the valence-band top its energy is below zero, so it would form until it had pushed the Fermi level back.", "The size correction reaches 1.6 eV in the first supercell, so the energy at a charge of +3 is less sure. HSE06 often makes so wide a gap too narrow, by a few tenths of an eV or, in the widest, by over 2 eV, so levels may lie further from one edge or both than is given, and one just inside the true gap may be missed. The edges' error also passes into the formation energies of charged states, and of those with a shallow or localised carrier.", "The chemical potentials rest on energies at 0 K in r²SCAN, by our DFT code, of the elements, the host and any competing phases, each relaxed within its symmetry and searched for lower magnetic states in small cells. Those phases were picked from lists of known and predicted crystals by earlier calculations and learned potentials' estimates, so one may have been missed. Unmeasured cells that seem to be only the host with a little of the guest weren't counted.", "In our DFT code's runs too the 4f electrons of Dy were held in the core, which can put a potential that is counted from the metal some tenths of an eV off."], "on HSE06": ["Our DFT code then relaxed the perfect cell and six of the defect's structures in HSE06, on the same lattice. The perfect cell's atoms hardly moved. The valence-band top and the gap of 5.46 eV are HSE06's by our DFT code for the crystal's own cell, whose atoms were relaxed likewise, but on a k-mesh and with its symmetry kept. That widened the gap by 0.01 eV. The 4f electrons of Dy are held in the core, so any band edge, level or trapping that they would bring is left out.", "At each structure's end our DFT code searched for a lower electronic state, with the net spin free. The atoms were held in that search, so it can miss a state that is lower only once they have moved. For the states that count it found none more than 0.03 eV lower.", "With r²SCAN, VASP also relaxed the states that are stable or nearly so in a larger supercell, of 160 atoms whose images lie 15.0 Å apart, and corrected them likewise. That changed their energies by +0.01 eV at +3, −0.05 eV at +2, +0.09 eV at +1, +0.01 eV at 0 and −0.05 eV at −1. HSE06 wasn't run in that cell, and its energies at those charges are given the same changes. Any other charge takes the change of the nearest one that was repeated without a trapped carrier. Where its own electron is spread and not trapped, that state takes the change of the one without it.", "As the Fermi level rises through the gap, the defect's charge goes from +3 to +2, then +1, then 0, then −1. (+3/+2) lies 4.18 eV above the valence-band top and 1.28 eV below the conduction-band bottom. (+2/+1) lies 4.49 eV above the valence-band top and 0.97 eV below the conduction-band bottom. (+1/0) lies 4.79 eV above the valence-band top and 0.67 eV below the conduction-band bottom. (0/−1) lies 5.18 eV above the valence-band top and 0.29 eV below the conduction-band bottom.", "Counting from the valence-band top, the study from r²SCAN's energies, in HSE06's gap of 5.45 eV on r²SCAN's structure, has (+3/+2) at 3.93 eV; (+2/0) unsettled at 4.84 eV; (0/−1) at 5.15 eV. That study's energy at a charge of +2 isn't plain r²SCAN's, whose self-interaction tends to spread a carrier. The trapped electron's energy is taken from its orbital, as calculated in the same structure without that carrier. Not all of that study's levels are settled.", "At a charge of +3, it has 4 O at 1.74 to 1.78 Å. At a charge of +2, with one unpaired electron and 59% of the atoms' spin on three Dy, it has 4 O at 1.73 to 1.78 Å, and 2 O atoms have moved 0.6 to 0.8 Å towards it. At a charge of +1, it has 3 O at 1.83 Å, and one Dy atom has moved 1.0 Å away from it. At a charge of 0, with one unpaired electron and 36% of the atoms' spin on one Dy, it has 3 O at 1.85 Å, and one Dy atom has moved 0.9 Å away from it. At a charge of −1, it has 2 O at 1.81 Å.", "The defect's own relaxation in HSE06 gained 0.01 eV at +3, 0.01 eV at +2, 0.02 eV at +1, 0.02 eV at 0 and 0.02 eV at −1. With self-interaction taken out, the study in r²SCAN traps an electron 1.52 eV from the conduction-band bottom, at a charge of +2. Methods can differ by half an eV or more on such a carrier, even on one structure.", "At a charge of +2 the defect can capture a hole from the valence-band top, which frees 4.18 eV. The atoms then move, by 3.5 amu^½ Å in mass-weighted distance, and give 1.05 eV to phonons, so the emission peaks at 3.13 eV. Of that relaxation, 0.26 eV is the correction for the cell's size, mostly for the ions' polarisation beyond it. The motion and its forces are only those within the cell. By the forces that set off that motion, the phonons' mean energy is 48 meV, and so the Huang–Rhys factor is 22. That makes the band 0.53 eV wide at half its height in the cold, and 0.62 eV at 300 K. The two states' parabolas cross 2.3 eV up, which is the classical barrier to capture without light. Any error in HSE06's gap passes into these energies. Stiff modes rule the phonons' mean energy, so the Huang–Rhys factor is a lower bound. This hybrid's light, as it's calculated here, wasn't checked against measurement.", "HSE06 often makes so wide a gap too narrow, by a few tenths of an eV or, in the widest, by over 2 eV, so levels may lie further from one edge or both than is given, and one just inside the true gap may be missed."], "on DD-RSH-CAM": ["Our DFT code then relaxed the perfect cell and six of the defect's structures in DD-RSH-CAM, on the same lattice. The perfect cell's atoms hardly moved. The valence-band top and the gap of 6.73 eV are DD-RSH-CAM's by our DFT code for the crystal's own cell, whose atoms were relaxed likewise, but on a k-mesh and with its symmetry kept. That narrowed the gap by 0.01 eV. The 4f electrons of Dy are held in the core, so any band edge, level or trapping that they would bring is left out. DD-RSH-CAM's share of exact exchange falls from 100% at short range to 25% at long range, which is the inverse of the crystal's electronic permittivity, and is half way between at 0.3 Å.", "At each structure's end our DFT code searched for a lower electronic state, with the net spin free. The atoms were held in that search, so it can miss a state that is lower only once they have moved. For the states that count it found none more than 0.03 eV lower.", "With r²SCAN, VASP also relaxed the states that are stable or nearly so in a larger supercell, of 160 atoms whose images lie 15.0 Å apart, and corrected them likewise. That changed their energies by +0.01 eV at +3, −0.05 eV at +2, +0.09 eV at +1, +0.01 eV at 0 and −0.05 eV at −1. DD-RSH-CAM wasn't run in that cell, and its energies at those charges are given the same changes. Any other charge takes the change of the nearest one that was repeated without a trapped carrier. Where its own electron is spread and not trapped, that state takes the change of the one without it.", "As the Fermi level rises through the gap, the defect's charge goes from +3 to +2, then +1, then 0, then −1. (+3/+2) lies 5.08 eV above the valence-band top and 1.65 eV below the conduction-band bottom. (+2/+1) lies 5.72 eV above the valence-band top and 1.01 eV below the conduction-band bottom. (+1/0) lies 5.74 eV above the valence-band top and 0.99 eV below the conduction-band bottom. (0/−1) lies 6.17 eV above the valence-band top and 0.56 eV below the conduction-band bottom.", "Counting from the valence-band top, the study from r²SCAN's energies, in HSE06's gap of 5.5 eV, has (+3/+2) at 3.93 eV; (+2/0) unsettled at 4.84 eV; (0/−1) at 5.15 eV. That puts (+3/+2) 1.52 eV and (0/−1) 0.30 eV below HSE06's conduction-band bottom. That study's energy at a charge of +2 isn't plain r²SCAN's, whose self-interaction tends to spread a carrier. The trapped electron's energy is taken from its orbital, as calculated in the same structure without that carrier. Not all of that study's levels are settled.", "At a charge of +3, it has 4 O at 1.73 to 1.76 Å. At a charge of +2, with one unpaired electron and 59% of the atoms' spin on three Dy, it has 4 O at 1.71 to 1.76 Å, and 2 O atoms have moved 0.7 to 0.8 Å towards it. At a charge of +1, it has 3 O at 1.81 Å, and one Dy atom has moved 1.0 Å away from it. At a charge of 0, with one unpaired electron and 35% of the atoms' spin on one Dy, it has 3 O at 1.83 Å, and one Dy atom has moved 0.9 Å away from it. At a charge of −1, it has 2 O at 1.79 Å.", "The defect's own relaxation in DD-RSH-CAM gained 0.04 eV at +3, 0.03 eV at +2, 0.04 eV at +1, 0.04 eV at 0 and 0.03 eV at −1. With self-interaction taken out, the study in r²SCAN traps an electron 1.52 eV from the conduction-band bottom, at a charge of +2. Methods can differ by half an eV or more on such a carrier, even on one structure.", "At a charge of +2 the defect can capture a hole from the valence-band top, which frees 5.08 eV. The atoms then move, by 3.4 amu^½ Å in mass-weighted distance, and give 1.06 eV to phonons, so the emission peaks at 4.01 eV. Of that relaxation, 0.25 eV is the correction for the cell's size, mostly for the ions' polarisation beyond it. The motion and its forces are only those within the cell. By the forces that set off that motion, the phonons' mean energy is 51 meV, and so the Huang–Rhys factor is 21. That makes the band 0.55 eV wide at half its height in the cold, and 0.63 eV at 300 K. The two states' parabolas cross 3.8 eV up, which is the classical barrier to capture without light. Any error in DD-RSH-CAM's gap passes into these energies. Stiff modes rule the phonons' mean energy, so the Huang–Rhys factor is a lower bound. This hybrid's light, as it's calculated here, wasn't checked against measurement.", "The charge +1 is stable by only 0.01 eV, which is within this method's error, so it may not be stable at all. In our tests on oxides of Zn, Cd or main-group metals, DD-RSH-CAM's gap was usually wider than the measured one, in nine of them by 0.7 eV on average. So this gap may be too wide, and levels may lie nearer one edge or both than is given."]}, "run_times": ["HSE06 single point, with a search for lower states, in our DFT code, 2 runs (80 to 81 atoms): 162 to 390 s each on 8 vCPUs (AMD EPYC).", "HSE06 relaxation, with a search for lower states, in our DFT code, 7 runs (80 to 81 atoms): 262 to 2,123 s each on 8 vCPUs (AMD EPYC, Intel Xeon).", "HSE06 band edges of the host in our DFT code (40 atoms): 62 s on 16 vCPUs (AMD EPYC).", "HSE06 relaxation of the host's own cell in our DFT code (40 atoms): 125 s on 8 vCPUs (AMD EPYC).", "HSE06 band edges of the host in our DFT code (40 atoms): 200 s on 8 vCPUs (Intel Xeon).", "DD-RSH-CAM single point, with a search for lower states, in our DFT code, 2 runs (80 to 81 atoms): 574 to 664 s each on 8 vCPUs (AMD EPYC, Intel Xeon).", "DD-RSH-CAM relaxation, with a search for lower states, in our DFT code, 7 runs (80 to 81 atoms): 232 to 2,504 s each on 8 vCPUs (AMD EPYC, Intel Xeon).", "DD-RSH-CAM band edges of the host in our DFT code (40 atoms): 78 s on 16 vCPUs (AMD EPYC).", "DD-RSH-CAM relaxation of the host's own cell in our DFT code (40 atoms): 244 s on 8 vCPUs (AMD EPYC).", "DD-RSH-CAM band edges of the host in our DFT code (40 atoms): 572 s on 8 vCPUs (Intel Xeon).", "HSE06 single point of a reference in our DFT code (1 atoms): 11 s on 8 vCPUs (AMD EPYC).", "r²SCAN single point, with a search for lower states, in our DFT code, 5 runs (80 to 81 atoms): 59 to 215 s each on 8 vCPUs (AMD EPYC, Intel Xeon).", "r²SCAN single point of a reference in our DFT code (1 atoms): 3 s on 8 vCPUs (AMD EPYC).", "G₀W₀ of the host in our DFT code (40 atoms): 27 s on 16 vCPUs (Intel Xeon).", "G₀W₀ of a doped supercell in our DFT code (81 atoms): 90 s on 16 vCPUs (AMD EPYC)."]}